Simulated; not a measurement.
{"material": "amorphous Sr₃₈Si₃₂Al₃₀ oxide", "family": "silicate glasses and oxynitrides", "design": {"base": "Si", "second": "Al", "second_percent": 30, "third": "Sr", "third_percent": 38, "fourth": null, "fourth_percent": 0, "nitrogen": 0}, "nominal_atomic_percent": {"Al": 12.15, "O": 59.51, "Si": 12.96, "Sr": 15.38}, "method": "One cell of this glass, which learned potentials quenched from the melt and DFT then relaxed. One cell's values scatter about the glass's. Springs kept the hot anions from pairing. So fast a quench leaves more disorder than a real glass has, and the composition may really crystallise or unmix. VASP then calculated the cells in r²SCAN+rVV10 at one k-point, without spin. A cell counts as relaxed if no force is over 0.15 eV/Å. A learned potential proposes how the ions follow a strain or a field, and directions in which it slides are pinned. That can leave one cell's modulus a fifth too high. The moduli are Voigt's averages, an upper bound. Neighbours are counted within 1.32 times the cation's usual distance to its three nearest anions, and their means are over the cations. The mean bond length averages each kind of bond's median. The formation energy is from the elements' crystals and molecules, whose runs had their own cutoff and k-meshes, with no correction. The electrons' responses are plain r²SCAN's. The spectrum is of independent electrons on a finer mesh, with the empty bands raised by HSE06's shift. Tauc's line is fitted where α is 30,000 to 200,000 per cm, and no gap is given where it ends well below the cells' lowest transitions. The index is at 633 nm, from ε∞ in a finite field, with that spectrum's dispersion.", "check_against_measurements": {"summary": "Against measurements on dense films and bulk glasses of oxides and oxynitrides, this method's mean error, and its root-mean-square error in a change, were: density 1% low and 5% (45 cases); Young's modulus 18% low and 21% (29 cases); index 1% high and 3% (34 cases); dielectric constant κ 3% low and 37% (76 cases); Tauc gap 13% low and 23% (31 cases, and 1 with no value). Over amorphous materials of all sorts, they were 1% high and 2% for 50 bond lengths, and 1% high and 13% for 53 coordination numbers. No formation energy or thermal conductivity was compared.", "properties": {"density": {"bar": "met", "least_change_taken_as_resolved": "12%"}, "Young's modulus": {"bar": "missed, with an error in a change of 21% (23% among films), against a bar of 11% and 64% for predicting no change", "least_change_taken_as_resolved": "26%"}, "refractive index": {"bar": "missed, with an error in a change of 4.1% among films, against a bar of 3.5% and 19% for predicting no change", "least_change_taken_as_resolved": "7%"}, "dielectric constant κ": {"bar": "missed, with an error in a change of 37% (45% among films), against a bar of 15% and 90% for predicting no change", "least_change_taken_as_resolved": "45%"}, "Tauc gap": {"bar": "missed, with an error in a change of 23%, against a bar of 9% and 39% for predicting no change", "least_change_taken_as_resolved": "26%"}, "mean bond length": {"bar": "missed, with an error in a change of 2.7% among films, against a bar of 2% and 22% for predicting no change", "least_change_taken_as_resolved": "4%"}, "mean coordination number": {"bar": "missed, with an error in a change of 13% (15% among films), against a bar of 10% and 69% for predicting no change", "least_change_taken_as_resolved": "17%"}}}, "atoms_in_the_cell": {"Al": 12, "O": 59, "Si": 13, "Sr": 15}, "density_g_per_cm3": 3.53, "youngs_modulus_gpa": 66.842, "mean_coordination": 5.175, "mean_bond_length_angstrom": 2.158, "formation_energy_ev_per_atom": -3.238, "bulk_modulus_gpa": 55.244, "shear_modulus_gpa": 25.741, "failures": [], "structure_from_the_learned_potential": {"cubic_cell_side_angstrom": 11.17, "positions_angstrom": {"Al": [[10.451, 9.826, 4.106], [7.578, 1.408, 5.169], [4.165, 0.127, 9.151], [7.104, 10.985, 7.765], [7.091, 5.1, 11.046], [7.33, 9.415, 5.045], [3.797, 10.068, 3.846], [7.031, 0.092, 2.541], [2.378, 8.798, 9.863], [10.675, 1.794, 4.703], [5.468, 8.89, 1.402], [8.898, 5.29, 8.076]], "O": [[1.039, 5.294, 11.164], [10.441, 5.973, 8.72], [5.524, 5.901, 10.951], [4.077, 3.184, 3.255], [7.697, 1.143, 6.851], [4.201, 10.101, 1.881], [7.999, 6.186, 6.946], [11.041, 1.193, 1.397], [7.214, 7.772, 4.328], [10.251, 6.971, 2.384], [8.522, 10.698, 8.821], [0.317, 4.858, 6.226], [2.388, 7.376, 5.848], [1.608, 3.042, 1.182], [0.37, 8.551, 4.615], [5.883, 1.403, 2.328], [0.934, 7.969, 9.341], [5.298, 7.189, 8.601], [9.589, 10.557, 0.049], [2.669, 9.998, 5.415], [6.907, 9.743, 1.796], [6.23, 2.475, 4.645], [1.822, 5.393, 2.53], [9.09, 9.413, 5.078], [4.181, 0.641, 4.199], [6.794, 9.576, 6.76], [11.1, 0.095, 9.149], [4.966, 6.377, 4.859], [0.881, 2.3, 3.639], [3.294, 9.816, 8.785], [3.371, 3.649, 9.523], [11.108, 0.109, 4.756], [7.152, 11.06, 4.298], [5.85, 0.195, 8.875], [8.756, 5.094, 3.63], [2.644, 8.682, 3.385], [6.632, 3.5, 0.333], [9.371, 3.714, 7.515], [10.543, 4.355, 1.786], [10.073, 8.276, 7.581], [3.295, 7.335, 10.345], [2.139, 9.675, 0.244], [0.556, 3.469, 8.568], [3.13, 3.658, 6.772], [8.543, 0.812, 2.006], [10.27, 9.956, 2.372], [5.625, 8.5, 10.882], [8.364, 5.621, 1.049], [9.482, 7.906, 10.13], [3.451, 1.443, 8.156], [9.326, 1.784, 10.177], [5.151, 9.082, 4.467], [0.071, 2.187, 6.323], [2.311, 0.629, 1.945], [7.966, 4.988, 9.537], [3.675, 0.552, 10.844], [5.488, 3.351, 7.86], [9.005, 2.11, 4.453], [5.34, 7.455, 2.378]], "Si": [[1.185, 1.779, 2.158], [0.998, 4.604, 1.432], [5.636, 7.533, 3.968], [10.547, 7.617, 8.968], [9.864, 0.08, 1.479], [5.01, 1.942, 3.615], [9.474, 5.577, 2.3], [10.979, 3.612, 7.117], [9.64, 0.251, 9.806], [1.961, 8.579, 4.888], [3.923, 3.099, 8.083], [3.099, 10.818, 0.892], [4.92, 7.201, 10.158]], "Sr": [[10.321, 10.551, 7.004], [6.312, 4.712, 5.996], [9.723, 6.83, 5.313], [4.352, 8.529, 6.848], [4.252, 3.84, 0.728], [7.605, 8.044, 8.523], [7.192, 2.468, 9.214], [1.328, 7.645, 1.609], [8.69, 8.307, 1.08], [7.834, 3.122, 2.449], [10.139, 4.081, 10.402], [2.598, 5.089, 4.834], [2.414, 1.32, 5.81], [1.857, 5.529, 8.718], [1.518, 1.77, 9.846]]}}, "structure_relaxed_by_dft": {"cubic_cell_side_angstrom": 11.15, "positions_angstrom": {"Al": [[10.375, 9.845, 4.089], [7.541, 1.437, 5.152], [4.183, 0.109, 9.146], [7.109, 10.976, 7.724], [7.077, 5.065, 11.032], [7.288, 9.456, 5.013], [3.77, 10.053, 3.838], [6.965, 0.16, 2.472], [2.348, 8.794, 9.833], [10.657, 1.803, 4.703], [5.46, 8.876, 1.369], [8.861, 5.251, 8.067]], "O": [[1.073, 5.29, 11.133], [10.41, 5.925, 8.727], [5.491, 5.837, 10.93], [3.971, 3.176, 3.317], [7.545, 1.219, 6.837], [4.179, 10.062, 1.87], [7.938, 6.159, 6.96], [11.001, 1.19, 1.41], [7.227, 7.809, 4.283], [10.309, 6.991, 2.277], [8.597, 10.706, 8.697], [0.358, 4.832, 6.213], [2.354, 7.368, 5.837], [1.615, 3.014, 1.168], [0.315, 8.587, 4.66], [5.788, 1.458, 2.295], [0.915, 7.939, 9.324], [5.235, 7.1, 8.566], [9.553, 10.552, 0.014], [2.642, 9.991, 5.422], [6.874, 9.781, 1.736], [6.194, 2.51, 4.62], [1.872, 5.37, 2.512], [9.046, 9.47, 5.123], [4.17, 0.63, 4.206], [6.742, 9.575, 6.727], [0.05, 11.107, 9.135], [4.98, 6.392, 4.87], [0.871, 2.332, 3.636], [3.294, 9.789, 8.764], [3.323, 3.609, 9.57], [11.109, 0.127, 4.702], [7.124, 11.091, 4.232], [5.881, 0.127, 8.907], [8.83, 5.153, 3.622], [2.596, 8.685, 3.38], [6.661, 3.462, 0.367], [9.365, 3.698, 7.481], [10.566, 4.352, 1.772], [10.038, 8.185, 7.547], [3.273, 7.337, 10.356], [2.113, 9.672, 0.231], [0.575, 3.46, 8.556], [3.24, 3.707, 6.813], [8.439, 0.925, 1.881], [10.078, 9.997, 2.385], [5.642, 8.436, 10.838], [8.365, 5.599, 1.044], [9.421, 7.894, 10.089], [3.465, 1.427, 8.156], [9.495, 1.764, 10.066], [5.143, 9.082, 4.444], [0.091, 2.164, 6.323], [2.293, 0.613, 1.965], [7.951, 4.926, 9.53], [3.677, 0.555, 10.835], [5.516, 3.306, 8.034], [8.985, 2.115, 4.444], [5.345, 7.447, 2.36]], "Si": [[1.167, 1.773, 2.166], [1.039, 4.584, 1.418], [5.645, 7.534, 3.953], [10.508, 7.565, 8.955], [9.766, 0.134, 1.444], [4.956, 1.956, 3.625], [9.52, 5.598, 2.261], [10.973, 3.594, 7.109], [9.72, 0.204, 9.725], [1.917, 8.58, 4.885], [3.939, 3.074, 8.153], [3.08, 10.799, 0.896], [4.893, 7.141, 10.139]], "Sr": [[10.56, 10.375, 6.967], [6.149, 4.7, 6.169], [9.651, 6.836, 5.321], [4.334, 8.498, 6.818], [4.273, 3.693, 0.743], [7.553, 8.041, 8.485], [7.244, 2.373, 9.292], [1.435, 7.576, 1.521], [8.658, 8.307, 1.065], [7.782, 3.219, 2.53], [10.136, 4.075, 10.402], [2.584, 5.078, 4.824], [2.436, 1.364, 5.801], [1.876, 5.502, 8.695], [1.492, 1.758, 9.843]]}}, "run_times": ["melt and quench on the learned potential PET-MAD-S 1.6 (with VASP's single points, to correct its pressure), 6 runs (99 to 101 atoms): 5,919 to 14,065 s each on 4 vCPUs (AMD EPYC).", "r²SCAN+rVV10 relaxation in VASP, 6 runs (99 to 101 atoms): 224 to 1,133 s each on 16 vCPUs (AMD EPYC, Intel Xeon).", "r²SCAN response to a field in VASP, 4 runs (99 to 101 atoms): 853 to 1,479 s each on 16 vCPUs (AMD EPYC, Intel Xeon).", "r²SCAN+rVV10 force constants in VASP, 4 runs (99 to 101 atoms): 476 to 714 s each on 16 vCPUs (AMD EPYC, Intel Xeon).", "r²SCAN+rVV10 elastic constants in VASP, 6 runs (99 to 101 atoms): 637 to 1,480 s each on 16 vCPUs (AMD EPYC, Intel Xeon).", "HSE06 levels in VASP, 4 runs (99 to 101 atoms): 204 to 291 s each on 16 vCPUs (AMD EPYC, Intel Xeon).", "r²SCAN optical spectrum in VASP, 4 runs (99 to 101 atoms): 618 to 727 s each on 16 vCPUs (AMD EPYC)."]}